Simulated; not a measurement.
{"reaction": "Ir(acac)(cod) + H2 → IrH(cod) + Hacac", "what": "Exchange of acac in (acetylacetonato)(1,5-cyclooctadiene)iridium with H2, in the gas", "ligands": {"acac": "acetylacetonato", "cod": "1,5-cyclooctadiene"}, "about": "Each species is calculated as one uncharged molecule in vacuum, in its lowest form found, whatever its form in a real solid, liquid or vapour. Molecules are chosen to fill series, and some have never been made.", "series": ["Exchange of acac in M(acac)(cod) with H2, in the gas", "Exchange of X in Ir(cod)X with H2, in the gas"], "method": {"program": "The DFT code, in Gaussian basis sets, with all electrons and scalar relativity (X2C).", "structures": "Shapes, conformers and spins were searched with the learned potential OrbMol-v2. The lowest few of each spin were then relaxed in PBE0-D3(BJ), which also gave the harmonic vibrations. That used x2c-TZVPPall on C and H, and the energies' basis on other atoms.", "energies": "Single points on those structures, each with a search for lower electronic states, in x2c-TZVPPall (quadruple zeta from K on) with added diffuse functions, and with no counterpoise correction. Open shells are unrestricted, and so is a singlet where that lowers it. Each species has the spin that is lowest in ωB97M-V, which is the main method. ωB97M(2) is a double hybrid. Its second-order term can fail badly for a partly filled d shell, above all in the first row.", "CCSD(T)": "On restricted Hartree–Fock orbitals, in x2c-TZVPPall, plus MP2's change on going to x2c-QZVPPall with added diffuse functions. Hf to Hg instead have cc-pwCVTZ-PP and cc-pwCVQZ-PP, with core potentials. The valence is correlated, with any shells just under it, and the rest is frozen. It isn't extrapolated to a complete basis.", "thermal_terms": "An ideal gas at 1 bar, of rigid rotors with PBE0-D3(BJ)'s unscaled harmonic vibrations. The entropy of modes under about 100 cm⁻¹ is damped by Grimme's formula. Only one conformer counts, so entropies and free energies of floppy molecules are rough. All the methods share these terms, and the spin–orbit shift.", "charges_and_bond_orders": "Intrinsic charges and spin populations come from the DFT code's own form of intrinsic atomic orbitals, and bond orders are Wiberg–Mayer indices in similar orbitals.", "spin_orbit_coupling": "Its shift is that of self-consistent two-component PBE0, in a triple-zeta basis with spin–orbit core potentials on heavy atoms. A light degenerate radical has its first-order lowering instead, and a free F, Cl or Br atom has its hydride's shift plus that lowering (an atom's from the DFT code's built-in PBE atom)."}, "check_against_measurements": "This reaction counts as unchecked, as the check had too few cases like it. On 30 measured exchange enthalpies (nearly all the mean, per ligand, of replacing all of a centre's halides, methyls or hydrides with HF or water), ωB97M-V is off by a mean of 5 kJ/mol (11%), and passes the marks that were set beforehand.", "check_of_the_search": "Of 139 random reactions that were searched again, with 2.5 times the effort and other random starts, 0 of 263 species and 2 of 32 saddles came out over 4 kJ/mol lower. The largest fall in a barrier was 41 kJ/mol (13%). The reaction enthalpies moved by a mean of 0.1 kJ/mol (0.04%). That leaves out 1 whose repeat hadn't ended.", "products_less_reactants": {"enthalpy_at_298_K_kJ_per_mol": {"ωB97M-V": 192.4, "PBE0-D3(BJ)": 179.4, "r²SCAN-D4": 194.2, "ωB97M(2)": 207.4, "CCSD(T)": 198.2}, "agreement": "The 5 values agree on its sign. They span 28 kJ/mol, or 15% of ωB97M-V's.", "its_parts_kJ_per_mol": {"ωB97M-V electronic energy": 185.6, "spin–orbit shift": -2.4, "PBE0-D3(BJ) zero-point energy": 16.0, "heating to 298 K": -6.8}, "PBE0-D3(BJ)_entropy_at_298_K_J_per_mol_K": 93, "ωB97M-V_Gibbs_energy_at_1_bar_kJ_per_mol": {"298 K": 164, "500 K": 144, "700 K": 126}, "D3(BJ)_dispersion's_part_of_PBE0's_value_kJ_per_mol": 14.9}, "barrier": {"path": "One step, in the reactant's spin, in which one molecule of the co-reactant binds to the centre, and passes a hydrogen to the leaving ligand's donor atom. No other mechanism was searched, and one may be faster. Oxidative addition followed by reductive elimination, a common path on a centre with d electrons to spare, wasn't searched.", "search": "It's the lowest found in 24 tries with the learned potential OrbMol-v2, refined in ωB97M-V. Only the potential's own saddle, which lies close by, was followed downhill to both sides.", "check_against_measurements": "This kind of step is unchecked, as the check had no such case. A check on 9 measured activation energies (of β-hydride elimination from alkyls of B, Al and Ga, and of the decay of SiH4, Si2H6 and GeH4) missed its marks, as only 5 gave a saddle in PBE0. With ωB97M-V added for such saddles, 9 of the same cases give one, and ωB97M-V is off by a mean of 10 kJ/mol (6.3%), and most on Si2H6, whose saddle lies under its products. Its changes between like molecules are 83% off, and too few are clear for a verdict.", "notes": ["PBE0-D3(BJ) gave no saddle here that could be followed down to both sides, so for this barrier the structures and vibrations of the saddle and the reactants are ωB97M-V's.", "In enthalpy the saddle lies below the separate products, so parting those takes more than this barrier."], "from_the_separate_reactants_to_the_saddle_without_tunnelling": {"enthalpy_at_298_K_kJ_per_mol": {"ωB97M-V": 116.8, "PBE0-D3(BJ)": 100.3, "r²SCAN-D4": 105.9, "ωB97M(2)": 121.3, "CCSD(T)": 122.3}, "agreement": "The 5 values agree on its sign. They span 22 kJ/mol, or 19% of ωB97M-V's.", "its_parts_kJ_per_mol": {"ωB97M-V electronic energy": 113.3, "spin–orbit shift": 0.2, "ωB97M-V zero-point energy": 8.7, "heating to 298 K": -5.5}, "ωB97M-V_entropy_at_298_K_J_per_mol_K": -94, "ωB97M-V_Gibbs_energy_at_1_bar_kJ_per_mol": {"298 K": 145, "500 K": 166, "700 K": 189}, "D3(BJ)_dispersion's_part_of_PBE0's_value_kJ_per_mol": -4.4}, "saddle_in_ωB97M-V_with_PBE0's_charges_and_orders": {"imaginary_wavenumber_cm⁻¹": 599, "breaking": [{"bond": "H–H", "length_Å": 0.927, "order": 0.5}, {"bond": "Ir–O", "length_Å": 3.051, "order": 0.04}], "forming": [{"bond": "O–H", "length_Å": 1.424, "order": 0.24}, {"bond": "Ir–H", "length_Å": 1.717, "order": 0.31}], "moving_hydrogen's_intrinsic_charge_e": 0.18, "centre's_intrinsic_charge_e": 0.6, "atoms_Å": "Ir 0.000 0.000 0.000; C -3.859 1.950 2.844; C -3.045 1.203 1.814; O -1.952 0.747 2.223; C -3.588 1.102 0.511; C -2.986 0.751 -0.693; C -3.845 0.770 -1.934; O -1.772 0.453 -0.943; H -3.378 2.913 3.024; H -4.882 2.127 2.523; H -3.849 1.398 3.781; H -4.613 1.428 0.422; H -4.884 1.009 -1.724; H -3.439 1.498 -2.636; H -3.787 -0.208 -2.412; C 2.739 1.228 0.562; C 2.009 2.215 -0.360; C 0.904 1.561 -1.154; C 1.021 0.364 -1.861; C 2.321 -0.412 -1.966; C 2.437 -1.497 -0.884; C 1.714 -1.133 0.394; C 1.817 0.119 1.049; H 3.603 0.793 0.059; H 3.135 1.769 1.422; H 2.715 2.714 -1.033; H 1.553 2.998 0.246; H 0.082 2.215 -1.429; H 0.280 0.172 -2.630; H 2.378 -0.876 -2.951; H 3.160 0.281 -1.910; H 3.488 -1.728 -0.683; H 1.986 -2.417 -1.259; H 1.471 -1.992 1.012; H 1.623 0.129 2.116; H -0.681 -0.938 1.267; H -1.162 -0.175 1.478"}}, "rates": {"method": "Transition-state theory for this one path, with no tunnelling or recrossing, for a free precursor molecule in 100 Pa of the co-reactant. It's capped where the step or its reverse would outrun the collisions of hard spheres 5 Å across. Oxidative addition followed by reductive elimination, a common path on a centre with d electrons to spare, wasn't searched. It's the forward rate alone, in the high-pressure limit, so a small molecule at a reactor's pressure can be far slower, and a surface far faster. The rates aren't checked against measurements, and an error of 10 kJ/mol changes one 8-fold at 300 °C. The methods share their entropies, whose error can be tenfold too, and isn't in the spread.", "200 °C": {"log10_of_the_rate_per_s": {"ωB97M-V": -9.6, "PBE0-D3(BJ)": -8.2, "r²SCAN-D4": -9.8, "ωB97M(2)": -11.2, "CCSD(T)": -10.2}, "spread_across_methods_in_powers_of_ten": 3.1, "in_ωB97M-V": {"set_by": "the products' parting", "ΔH_kJ_per_mol": 188, "log10_of_the_prefactor_of_exp(−ΔH/RT)_per_s": 11.2}}, "300 °C": {"log10_of_the_rate_per_s": {"ωB97M-V": -5.9, "PBE0-D3(BJ)": -4.7, "r²SCAN-D4": -6.1, "ωB97M(2)": -7.3, "CCSD(T)": -6.5}, "spread_across_methods_in_powers_of_ten": 2.6, "in_ωB97M-V": {"set_by": "the products' parting", "ΔH_kJ_per_mol": 186, "log10_of_the_prefactor_of_exp(−ΔH/RT)_per_s": 11.0}}, "400 °C": {"log10_of_the_rate_per_s": {"ωB97M-V": -4.3, "PBE0-D3(BJ)": -3.0, "r²SCAN-D4": -3.5, "ωB97M(2)": -4.6, "CCSD(T)": -4.7}, "spread_across_methods_in_powers_of_ten": 1.7, "in_ωB97M-V": {"set_by": "the saddle", "ΔH_kJ_per_mol": 113, "log10_of_the_prefactor_of_exp(−ΔH/RT)_per_s": 4.5}}}, "species": [{"species": "Ir(acac)(cod)", "name": "(acetylacetonato)(1,5-cyclooctadiene)iridium", "formula": "C13H19IrO2", "spin": "singlet", "spins_tried": ["singlet", "triplet"], "starts_relaxed": {"by the learned potential": 54, "by DFT, until clearly higher": 2}, "in_PBE0-D3(BJ)": {"bonds_to_the_centre": [{"ligand": "acac", "count": 1, "binds": "by 2 of its 2 possible donor atoms", "distances_Å": {"Ir–O": [2.039, 2.039]}, "sum_of_those_bonds'_orders": 0.74, "ligand's_intrinsic_charge_e": -0.48}, {"ligand": "cod", "count": 1, "binds": "by 4 of its 4 possible donor atoms", "distances_Å": {"Ir–C": [2.08, 2.08, 2.092, 2.093]}, "sum_of_those_bonds'_orders": 2.37, "ligand's_intrinsic_charge_e": -0.25}], "angles_degrees": {"O–Ir–O": [91], "O–Ir–cod": [135]}, "centre's_charge_e": {"intrinsic": 0.73, "Bader": 0.78}, "dipole_moment_D": 1.96, "highest_filled_level_eV": -5.6, "orbital_gap_eV": 4.29, "zero_point_energy_kJ_per_mol": 780.5, "entropy_at_298_K_J_per_mol_K": 527, "strongest_harmonic_infrared_bands_[cm⁻¹,km/mol]": [[1445, 123], [1581, 378], [1634, 573], [3020, 101], [3065, 106]], "atoms_Å": "Ir 0.000 0.000 0.000; C -3.052 0.036 3.045; C -2.430 0.123 1.685; O -1.172 -0.050 1.668; C -3.242 0.379 0.579; C -2.821 0.489 -0.748; C -3.833 0.770 -1.816; O -1.629 0.373 -1.168; H -2.601 0.791 3.693; H -4.130 0.179 3.020; H -2.824 -0.938 3.481; H -4.298 0.504 0.767; H -4.841 0.869 -1.419; H -3.556 1.688 -2.338; H -3.810 -0.037 -2.551; C 2.865 0.934 0.388; C 2.373 1.552 -0.924; C 1.197 0.804 -1.499; C 1.129 -0.600 -1.656; C 2.273 -1.532 -1.305; C 2.135 -2.077 0.119; C 1.426 -1.109 1.032; C 1.731 0.268 1.145; H 3.658 0.207 0.200; H 3.311 1.709 1.013; H 3.188 1.619 -1.655; H 2.046 2.578 -0.735; H 0.569 1.396 -2.163; H 0.450 -0.967 -2.421; H 2.294 -2.362 -2.014; H 3.224 -1.010 -1.429; H 3.114 -2.354 0.530; H 1.543 -2.995 0.095; H 0.946 -1.571 1.893; H 1.454 0.747 2.081"}}, {"species": "H2", "name": "hydrogen", "formula": "H2", "smiles": "[H][H]", "spin": "singlet"}, {"species": "IrH(cod)", "name": "(1,5-cyclooctadiene)hydridoiridium", "formula": "C8H13Ir", "spin": "singlet", "spins_tried": ["singlet", "triplet"], "starts_relaxed": {"by the learned potential": 46, "by DFT, until clearly higher": 3}, "in_PBE0-D3(BJ)": {"bonds_to_the_centre": [{"ligand": "H", "count": 1, "distances_Å": {"Ir–H": 1.63}, "bond_order": 0.69, "relaxed_force_constant_N_per_m": 239, "ligand's_intrinsic_charge_e": -0.3}, {"ligand": "cod", "count": 1, "binds": "by 4 of its 4 possible donor atoms", "distances_Å": {"Ir–C": [2.034, 2.036, 2.142, 2.17]}, "sum_of_those_bonds'_orders": 2.44, "ligand's_intrinsic_charge_e": -0.18}], "angles_degrees": {"H–Ir–cod": [136]}, "centre's_charge_e": {"intrinsic": 0.48, "Bader": 0.39}, "dipole_moment_D": 1.94, "highest_filled_level_eV": -5.77, "orbital_gap_eV": 4.04, "zero_point_energy_kJ_per_mol": 500.0, "entropy_at_298_K_J_per_mol_K": 384, "strongest_harmonic_infrared_bands_[cm⁻¹,km/mol]": [[2064, 292], [3022, 75], [3067, 66], [3105, 50], [3128, 44]], "atoms_Å": "Ir 0.000 0.000 0.000; H -0.891 0.044 -1.364; C 0.561 1.829 2.297; C 0.890 2.667 1.054; C 0.480 1.966 -0.230; C 1.383 1.125 -0.980; C 2.792 0.808 -0.557; C 2.893 0.365 0.911; C 1.637 -0.329 1.386; C 0.589 0.345 2.030; H 1.239 2.091 3.118; H -0.444 2.082 2.640; H 1.957 2.898 1.015; H 0.377 3.627 1.121; H -0.281 2.487 -0.806; H 1.235 1.092 -2.056; H 3.149 0.000 -1.201; H 3.452 1.664 -0.748; H 3.098 1.224 1.553; H 3.746 -0.305 1.026; H 1.723 -1.399 1.566; H -0.053 -0.251 2.680"}}, {"species": "Hacac", "name": "acetylacetone (enol)", "formula": "C5H8O2", "smiles": "CC(=O)/C=C(/C)O", "spin": "singlet"}], "run_times": ["search over shapes, conformers and spins, with the learned potential OrbMol-v2, 4 runs (2 to 35 atoms): 10 to 649 s each on 4 vCPUs (AMD EPYC).", "PBE0-D3(BJ) relaxations and vibrations, in the DFT code (35 atoms): 521 s on 16 vCPUs (AMD EPYC).", "single points in four functionals, with PBE0's charges and bond orders, in the DFT code, 3 runs (35 to 37 atoms): 278 to 387 s each on 16 vCPUs (AMD EPYC).", "PBE0-D3(BJ) relaxations and vibrations, in the DFT code, 2 runs (2 to 15 atoms): 3 to 47 s each on 4 vCPUs (AMD EPYC).", "single points in four functionals, with PBE0's charges and bond orders, in the DFT code, 3 runs (2 to 15 atoms): 7 to 66 s each on 4 vCPUs (AMD EPYC).", "PBE0-D3(BJ) relaxations and vibrations, in the DFT code (22 atoms): 439 s on 8 vCPUs (AMD EPYC).", "single points in four functionals, with PBE0's charges and bond orders, in the DFT code (22 atoms): 618 s on 8 vCPUs (AMD EPYC).", "PBE0 single points without and with spin–orbit coupling, in the DFT code, 3 runs (35 to 37 atoms): 32 to 47 s each on 16 vCPUs (AMD EPYC).", "CCSD(T) in a triple-zeta basis, and MP2 in a quadruple-zeta one, in the DFT code, 4 runs (22 to 37 atoms): 25 to 154 s each on one H200.", "PBE0 single points without and with spin–orbit coupling, in the DFT code, 3 runs (2 to 15 atoms): 3 to 7 s each on 4 vCPUs (AMD EPYC).", "CCSD(T) in a triple-zeta basis, and MP2 in a quadruple-zeta one, in the DFT code, 2 runs (2 atoms): 3 s each on 4 vCPUs (AMD EPYC).", "PBE0 single points without and with spin–orbit coupling, in the DFT code (22 atoms): 22 s on 8 vCPUs (AMD EPYC).", "CCSD(T) in a triple-zeta basis, and MP2 in a quadruple-zeta one, in the DFT code (15 atoms): 54 s on 16 vCPUs (AMD EPYC).", "search for the saddle point, with the learned potential OrbMol-v2 (37 atoms): 808 s on 4 vCPUs (AMD EPYC).", "PBE0-D3(BJ) saddle search and vibrations, in the DFT code (37 atoms): 349 s on 16 vCPUs (AMD EPYC).", "ωB97M-V saddle search, relaxations and vibrations, in the DFT code (37 atoms): 587 s on 32 vCPUs (AMD EPYC)."]}